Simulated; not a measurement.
{"title": "Diffusion of Bi through PtAl₂, by Al vacancies", "series": ["Bi in intermetallic compounds, on a host atom's site", "Guests in PtAl₂, on the Al site"], "method": "Plane-wave PAW DFT in our DFT code, in a neutral periodic cell of the ideal crystal, of fixed size, at 0 K, with no zero-point energy or spin–orbit coupling. The learned potential PET-OMat-S 1.0 proposed starting structures, and gives none of the values. r²SCAN relaxed them with quicker settings: a 2×2×2 k-mesh, a smearing of 0.2 eV, coarser grids, larger cores for a host's late metals, and plane waves that fade out around 390 eV. r²SCAN's energies are single points at those structures, on a 6×6×6 mesh (interpolated from a coarser one) with that cutoff at 570 eV and a search for lower electronic and magnetic states, and are extrapolated from a smearing of 0.1 eV to none. PBEsol, RPBE and optB86b-vdW gave single points on the coarse mesh, with spin only where r²SCAN has moments and with those structures stretched to each one's own lattice, and take r²SCAN's correction for the mesh.", "search": "The potential found 7 forms and tried 38 paths between them. r²SCAN then made 8 relaxations, screened the saddles that could matter by single points, and made 2 climbing-image elastic bands, from bent starts. No saddle's vibrations were calculated. The search allows one vacancy, within 5.4 Å of the guest, and at most one host atom on a wrong site, so it leaves out clusters of vacancies. This is diffusion through the perfect lattice, while in a real film grain boundaries are often much faster.", "definitions": "The migration barrier is the highest saddle of the lowest path found on which the guest can travel without end, over the defect's lowest form. The pair has to travel as a whole, so the vacancy must also get round the guest, or leave it and come back. A binding energy is positive where the two attract. The activation energies are the highest saddle over the lone guest on its site, with and without the cost of making the vacancy, and hold at low temperature while few guests are paired. But where a vacancy costs less than the binding energy, most guests on these sites are paired in equilibrium, so the one with equilibrium vacancies counts from the pair, and equals the migration barrier. Clusters aren't allowed for. A guest that prefers another sort of site has to pay that difference too. A removed host atom goes to a reservoir at either of two limits. Each is where the host meets that pure element (face-centred cubic Pt; face-centred cubic Al) or, if that comes first, where the other element's vacancies cost nothing. Each method has its own limits, which are named as in r²SCAN. These are outer bounds, which ignore antisites, the host's other compounds and any that the guest would form. A relaxation volume is by how much the defect would swell a free crystal, and directions are on the conventional cell's three axes.", "known_errors": "Against measurements, the main method's activation energies with equilibrium vacancies, taken at a pure element's chemical potential or midway between the two and not at these records' narrower limits, were 51% off on average (2.25 eV, and at worst 101% too high, for Mo in MoSi₂) for 10 cases in TiC, ZrC, NbC, NiAl, MoSi₂, TiSi₂, CoSi₂ and TiN, and 9 were too high. That misses our mark for the values. The other functionals erred alike. The cell's size and the search's limits explain a part. The rest, which wasn't tested, is probably that real samples are off stoichiometry, and diffuse by clusters of defects or along boundaries. So diffusion in a real film may be many decades faster. The barrier wasn't checked apart from the other terms. In tests, a final mesh 1.6 times as dense moved 9 barriers by 0.01 eV on average (0.4% of their size, and 0.03 eV at most), and 21 vacancies' formation energies by 0.03 eV on average (1.4% of their size, and 0.13 eV at most). Cells of twice the size moved 14 barriers by 0.09 eV on average (3.0% of their size, and 0.39 eV at most), and 12 vacancies' formation energies by 0.07 eV on average (2.3% of their size, and 0.29 eV at most). VASP in our DFT code's place moved 7 barriers by 0.01 eV on average (0.3% of their size, and 0.02 eV at most), and 4 vacancies' formation energies by 0.01 eV on average (0.3% of their size, and 0.02 eV at most). The search can miss a lower path or form. Of 53 routes that a test searched again, twice as hard and with other potentials, 4 ended with a saddle or a resting form over 0.1 eV lower, and 2 with one that much higher, by up to 23% of the barrier. Binding energies are less sure in proportion. The denser mesh moved 7 of them by 0.03 eV on average (9% of their size, and 0.06 eV at most), and the larger cells moved 10 by 0.04 eV (10%, and 0.14 eV at most).", "host": {"name": "PtAl₂", "structure": "fluorite", "space_group": "Fm-3m (225)", "r²SCAN lattice constants, Å": [5.906, 5.906, 5.906], "r²SCAN bulk modulus, GPa": 141, "supercell": "96 sites, at least 11.81 Å from their images", "formation energy, eV per atom": {"r²SCAN": -0.97, "PBEsol": -0.87, "RPBE": -0.88, "optB86b-vdW": -0.88}, "r²SCAN mean Bader charges, e": {"Pt": -4.03, "Al": 2.02}, "r²SCAN chemical potentials, in eV from the pure elements'": {"Pt-rich": {"Pt": 0.0, "Al": -1.45}, "Al-rich": {"Pt": -2.9, "Al": 0.0}}}, "values": {"migration barrier, eV": {"r²SCAN": 1.05, "PBEsol": 0.96, "RPBE": 0.91, "optB86b-vdW": 0.95}, "vacancy's formation energy, eV": {"against pure Al": {"r²SCAN": 2.47, "PBEsol": 2.51, "RPBE": 2.12, "optB86b-vdW": 2.34}, "Pt-rich": {"r²SCAN": 1.02, "PBEsol": 1.21, "RPBE": 0.8, "optB86b-vdW": 1.01}, "Al-rich": {"r²SCAN": 2.47, "PBEsol": 2.51, "RPBE": 2.12, "optB86b-vdW": 2.34}}, "activation energy with equilibrium vacancies, eV": {"Pt-rich": {"r²SCAN": 1.55, "PBEsol": 1.67, "RPBE": 1.24, "optB86b-vdW": 1.46}, "Al-rich": {"r²SCAN": 3.0, "PBEsol": 2.97, "RPBE": 2.56, "optB86b-vdW": 2.79}}, "binding energy of the lowest pair, eV": {"r²SCAN": 0.53, "PBEsol": 0.5, "RPBE": 0.47, "optB86b-vdW": 0.5}, "activation energy at a fixed concentration of vacancies, eV": {"r²SCAN": 0.53, "PBEsol": 0.46, "RPBE": 0.44, "optB86b-vdW": 0.45}, "r²SCAN binding energy of a pair 5.11 Å apart, partly with the quicker settings, eV": 0.06, "the path's highest hop that moves the guest": {"in which": "the guest moves 2.51 Å", "its top over the lowest pair, eV": {"r²SCAN": 1.0, "PBEsol": 0.86, "RPBE": 0.81, "optB86b-vdW": 0.78}}, "directions": "That barrier is for travel in all three dimensions.", "agreement": "r²SCAN, PBEsol, RPBE and optB86b-vdW put the migration barrier from 0.91 to 1.05 eV, a spread of 13% of r²SCAN's value."}, "rates": {"about": "Each is log₁₀ of a rate in s⁻¹, as ν exp(−E/kT) with that functional's energy. ν is 4.6 THz, the frequency in a sine-shaped well of the limiting hop's r²SCAN height, length and mass. That leaves out the entropy and the number of equivalent hops, which can add two or more decades, and an error of 0.1 eV is 0.75 decades at 400 °C.", "one pair's passages over the highest saddle": {"100 °C": {"r²SCAN": -1.6, "PBEsol": -0.3, "RPBE": 0.3, "optB86b-vdW": -0.1}, "400 °C": {"r²SCAN": 4.8, "PBEsol": 5.5, "RPBE": 5.8, "optB86b-vdW": 5.6}, "800 °C": {"r²SCAN": 7.7, "PBEsol": 8.1, "RPBE": 8.4, "optB86b-vdW": 8.2}}}, "the lowest form, in r²SCAN": {"form": "The guest is on a site of Al, 0.22 Å from its centre. Empty site: Al (2.7 Å from the guest).", "guest's nearest atoms' distances, Å": {"Pt": [2.69, 2.69, 2.77, 2.77], "Al": [3.03, 3.03, 3.03, 3.03, 3.18]}, "guest's Bader charge, e": 0.32, "guest's Bader volume, Å³": 24.8, "guest's moment, μB": 0.0, "relaxation volume, Å³": 7.8, "atoms around the guest (x y z from it, Å)": "Pt 1.66 -1.32 -1.66; Pt -1.66 -1.32 1.66; Pt -1.53 1.73 -1.53; Pt 1.53 1.73 1.53; Al 0.00 0.22 -3.02; Al 3.03 0.22 0.00; Al -3.03 0.22 0.00; Al 0.00 0.22 3.03; Al 0.00 3.18 0.00"}, "the highest saddle, in r²SCAN": {"on a hop in which": "an atom of Al moves 2.97 Å", "that atom's nearest atoms' distances, Å": {"Pt": [2.44, 2.44, 2.82], "Al": [2.8, 2.81, 2.94, 3.05]}, "guest's nearest atoms' distances, Å": {"Pt": [2.69, 2.7, 2.77, 2.78], "Al": [3.02, 3.03, 3.05, 3.08, 3.19]}, "guest's Bader charge, e": 0.33, "guest's Bader volume, Å³": 24.6, "guest's moment, μB": 0.0, "relaxation volume, Å³": 8.1, "atoms around the guest (x y z from it, Å)": "Pt -1.29 1.68 -1.66; Pt -1.22 -1.65 1.76; Pt 1.76 -1.51 -1.51; Pt 1.74 1.53 1.53; Al 0.25 0.02 -3.01; Al 0.25 -3.02 0.05; Al 0.24 3.04 0.00; Al 0.28 0.01 3.06; Al 3.19 0.02 0.00"}, "path": {"about": "Energies here are r²SCAN's with the quicker settings, over form A, which is the lowest with the final ones. These hops can be repeated without end, and each round advances the guest by 2.09 Å along [1 1 0] on average.", "forms": {"A": {"energy, eV": 0.0, "form": "The guest is on a site of Al, 0.22 Å from its centre. Empty site: Al (2.7 Å from the guest)."}, "B": {"energy, eV": 0.53, "form": "The guest is on a site of Al, 0.05 Å from its centre. Empty site: Al (4.1 Å from the guest)."}}, "hops": [{"from": "A", "to": "B", "in which": "an atom of Al moves 2.97 Å", "top, eV": 1.02}, {"from": "B", "to": "A", "in which": "an atom of Al moves 2.97 Å", "top, eV": 1.02}, {"from": "A", "to": "A", "in which": "the guest moves 2.51 Å", "top, eV": 0.94}]}, "run_times": ["r²SCAN relaxation of the perfect supercell, in our DFT code (96 atoms): 54 s on 16 vCPUs (Intel Xeon).", "r²SCAN single points at the full cutoff, on the fine mesh with a search for lower electronic states, and on the coarse mesh, in our DFT code, 6 runs (95 to 96 atoms): 28 to 35 s each on one H100.", "single points in PBEsol, RPBE, optB86b-vdW, in our DFT code, 4 runs (95 to 96 atoms): 12 to 20 s each on one H100.", "relaxations of a reference crystal or molecule in each functional, in our DFT code, 8 runs (1 to 6 atoms): 6 to 101 s each on 8 vCPUs (AMD EPYC, AMD EPYC 9755).", "a search for forms and paths with the learned potential PET-OMat-S 1.0, which only proposes structures (95 atoms): 331 s on 8 vCPUs (Intel Xeon).", "a stretch of the search for the lowest path, which is many r²SCAN relaxations and elastic bands, in our DFT code (95 atoms): 40 s on one H100.", "a search for single sites' forms with the learned potential PET-OMat-S 1.0, which only proposes structures, 2 runs (95 to 96 atoms): 114 to 190 s each on 4 vCPUs (AMD EPYC, Intel Xeon).", "r²SCAN relaxations of one site, in our DFT code, 2 runs (95 to 96 atoms): 23 to 62 s each on 8 vCPUs (AMD EPYC, AMD EPYC 9755)."]}